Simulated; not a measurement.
{"formula": "W2Ni21B6", "space_group": "Fm-3m", "property": "electric field gradients and quadrupole couplings", "method": {"name": "r²SCAN", "program": "our DFT code", "known_error": "In our tests on 74 crystals, 83 quadrupole couplings of various elements lay typically 10% from the measured ones, and within 25% four times in five, though small ones can be far off."}, "notes": ["The gradients are for atoms at rest. Vzz is the tensor's principal value of largest size. A coupling is the size of eQVzz/h, for the isotope's tabulated quadrupole moment Q (Stone, IAEA, INDC(NDS)-0833, 2021). A site's number counts its element's sites in the structure's order.", "Spin–orbit coupling is left out, which can move the gradients at and beside W. In our tests it moved some heavy elements' by next to nothing, and Bi's in Bi₂Se₃ by over half."], "caution": "Some of these results are doubtful; see the notes after them.", "values": {"sites": {"W": {"Vzz_1e21_V_per_m2": 0.0}, "Ni1": {"Vzz_1e21_V_per_m2": 0.0}, "Ni2": {"Vzz_1e21_V_per_m2": 7.47, "asymmetry": 0.0, "isotope": "61Ni", "quadrupole_coupling_size_MHz": 29.3, "highest_NQR_line_MHz": 14.6}, "Ni3": {"Vzz_1e21_V_per_m2": -1.52, "asymmetry": 0.62, "isotope": "61Ni", "quadrupole_coupling_size_MHz": 5.96, "highest_NQR_line_MHz": 3.16}, "B": {"Vzz_1e21_V_per_m2": 0.31, "asymmetry": 0.0, "Vzz_axis": "along ⟨100⟩", "isotope": "11B", "quadrupole_coupling_size_MHz": 0.302, "highest_NQR_line_MHz": 0.151}}}, "structure": {"cell": {"a": 10.388}, "sites": [["W", "8c", 0.25, 0.25, 0.25], ["Ni", "4a", 0, 0, 0], ["Ni", "32f", 0.3831, 0.3831, 0.3831], ["Ni", "48h", 0, 0.1706, 0.1706], ["B", "24e", 0.2673, 0, 0]], "relaxed_in": "r²SCAN", "starting_structure": "a calculated one from the Alexandria database"}, "ground_state": {"method": "r²SCAN", "program": "our DFT code", "energy_above_hull_meV_per_atom": 0, "magnetic_order": "none"}, "notes_on_the_results": {"notes": ["Among the atoms of B, Vzz lies along 3 different directions.", "By Löwdin's projections, B's p orbital along the axis of Vzz holds 0.97 electrons, and the two across it 0.99 each on average. These counts move charge from anions to cations, so they compare only between sites with like neighbours, and to about 0.03 electron. In our tests an imbalance of under 0.2 electron followed the gradient poorly.", "The gradient at Ni2 and Ni3 is less sure than the known error says. In our repeats of gradients over 0.3 × 10²¹ V/m² that passed our other checks, our DFT code's and VASP's sizes differed by over a quarter at 17 of 48 sites of Ni and 12 of 44 of Ir, against 4% of all others.", "At Ni2 and Ni3, a coarser mesh of k-points may change the gradient by up to a quarter, or by 0.04 × 10²¹ V/m² where it is small."]}, "run_times": {"this_property": ["Our DFT code, r²SCAN single point with electric field gradients (29 atoms, 7×7×7 k-mesh): 9 s on 16 vCPUs (AMD EPYC).", "Our DFT code, r²SCAN single point with electric field gradients (29 atoms, 6×6×6 k-mesh): 36 s on 4 vCPUs (Intel Xeon).", "Our DFT code, r²SCAN single point (29 atoms, 7×7×7 k-mesh): 58 s on 16 vCPUs (Intel Xeon).", "Together these used 20 vCPU-minutes."]}}